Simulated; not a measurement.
{"material": "amorphous SiO₂/largely crystalline HfO₂ with an oxide layer of 50% Ga and 50% Nb", "family": "dipole layers between amorphous silica and largely crystalline hafnia", "design": {"dopant": "Ga", "codopant": "Nb", "share": 50}, "added_cations_1e14_per_cm2": {"Ga": 3.63, "Nb": 3.63}, "method": "Learned potentials made this structure. NEP89 quenched the two films, and PET-MAD relaxed them, and then, with every mass set to 25 u, melted the middle of the stack at 5000 K, held it at 3200 K for 4.5 ps, cooled it to 1400 K in 9 ps and then to 100 K, and relaxed it. r²SCAN at 500 eV (PAW, Γ point, dipole correction) then relaxed it for up to 12 steps, towards 0.12 eV/Å. Atoms tagged 0 stayed where the potentials put them, and those tagged 2 moved as one body. The undoped stacks' and crystalline oxides' values were calculated beforehand in the DFT code, with the same PAW files. A threshold shift is the vacuum step of a blank, which is the same stack with a layer of HfO₂, less this stack's.", "check_against_measurements": "This method missed its check: for six elements, differences between mean shifts were 0.32 V off, where 0.25 was allowed and predicting no change gives 0.44. That supports a large change's direction, and not its size. The other quantities are unchecked. No measured shift was compared for Ga. No measured shift was compared for Nb.", "limits": "There is no silicon channel, gate metal or fixed charge, and the layer was put at the interface by hand. The potentials have no explicit long-range electrostatics. PET-MAD's energies favour large dipoles more than r²SCAN's do, so it probably exaggerates differences between layers. The slab's free faces can set its gap. The melt's height is fixed by an assumed volume for each oxide, which the added thickness mostly repeats.", "note": "This is one small glass. Its step scatters from glass to glass by 0.6 to 1.2 V, depending on the layer, so only the mean of many is a prediction. A state's shares are as the DFT code divides it among the atoms, and another division would give other shares.", "zero_of_the_shifts": "The blank only adds HfO₂ to HfO₂, which should shift nothing, yet its vacuum step lies 0.26 ± 0.05 V from that of the stack with no layer, for an unknown cause. So the zero of these shifts is unsure by about that much, and those from the blank were mostly more negative than the measured ones. This layer's mean shift is negative from the blank and positive from the stack with no layer, so the calculation doesn't show which way it moves a threshold.", "threshold_shift_of_all_cells_V": {"mean": -0.053, "standard_error": 0.07, "cells": 127, "mean_from_the_stack_with_no_layer": 0.209}, "r2SCAN": {"vacuum_step_hafnia_less_silica_eV": -2.284, "slab_gap_eV": 2.923, "highest_filled_state_shares": {"Si": 0.01, "O": 0.94, "Hf": 0.0, "Ga": 0.05, "Nb": 0.0}, "lowest_empty_state_shares": {"Si": 0.01, "O": 0.31, "Hf": 0.03, "Ga": 0.0, "Nb": 0.65}, "threshold_shift_V": 0.372, "largest_force_left_eV_per_angstrom": 0.104, "dopants": {"Ga": {"effective_coordination_number": 3.8, "oxygen_bond_angstrom": 1.858, "share_of_its_oxygens_on_Si": 0.57, "share_of_its_oxygens_on_Hf": 0.36}, "Nb": {"effective_coordination_number": 5.38, "oxygen_bond_angstrom": 1.963, "share_of_its_oxygens_on_Si": 0.33, "share_of_its_oxygens_on_Hf": 0.62}}, "Si_O_Si_bridges": 40, "oxygens_on_one_Si": 16, "O_O_bonds": 0}, "structure_from_the_learned_potentials": {"cell_angstrom": [10.5, 10.5, 29.0], "elements": "Si Si O O O O Si Si O Si Si Si O O Si O O O O O Si Si Si O Si Si O O Si Si O Si O O O O O Si Si O O O O O O O O O O O Si O Si O O O Si O O O Si O O O O O O O O Si Si O O O O O O O O Hf Hf O Hf Hf O O Hf O O Hf Hf O O O Hf O O O O O O O Hf O O Hf Hf Hf Hf O O Hf Hf O O O Hf Hf O O O O O O Hf O O Hf Hf O O O O Hf O O Hf O O O Hf O Hf O Ga O O Nb O Ga O O O Nb O O O O O Ga O O Nb Nb O O Ga O", "tags": "010100010111011111010101011000001110111100011011101101011010000110011010122222112222222112211212121211111112222112212221112122121212211111221111111111111111111111111111", "positions_angstrom": [[0.085, 1.847, 6.218], [0.978, 8.015, 9.183], [5.733, 1.923, 8.88], [1.836, 10.495, 13.101], [9.48, 2.924, 5.587], [9.494, 8.159, 6.158], [8.336, 3.964, 6.214], [10.069, 9.18, 11.447], [6.788, 7.422, 5.928], [3.061, 2.886, 11.238], [6.892, 1.954, 10.048], [3.18, 9.582, 13.355], [6.843, 3.628, 5.639], [3.128, 6.547, 11.885], [4.272, 7.646, 11.372], [4.164, 2.466, 12.305], [5.743, 7.387, 11.971], [8.865, 8.488, 10.574], [8.656, 5.58, 6.109], [8.426, 6.409, 13.405], [0.212, 9.227, 6.509], [1.012, 1.038, 12.145], [4.4, 2.756, 8.485], [0.399, 2.211, 13.124], [8.275, 7.118, 6.59], [8.855, 7.15, 9.62], [0.934, 8.601, 10.717], [4.267, 8.167, 5.147], [3.259, 9.254, 5.897], [3.869, 7.798, 8.265], [1.657, 8.867, 5.786], [5.261, 3.991, 5.9], [9.02, 4.196, 12.227], [9.767, 3.752, 9.854], [0.562, 5.863, 12.895], [4.216, 2.88, 5.275], [3.724, 9.083, 11.906], [5.565, 5.258, 15.221], [9.569, 5.28, 13.285], [2.166, 4.158, 11.676], [1.594, 2.156, 5.669], [10.28, 0.24, 6.022], [2.362, 7.375, 8.693], [4.546, 7.795, 9.75], [10.27, 0.291, 11.407], [8.092, 7.309, 8.21], [8.332, 1.581, 9.33], [3.644, 3.289, 9.78], [7.138, 3.529, 10.508], [3.715, 9.208, 7.467], [8.516, 4.344, 10.717], [8.211, 5.91, 10.424], [5.203, 6.975, 5.826], [0.226, 7.904, 18.189], [8.313, 3.641, 7.794], [8.227, 8.926, 15.215], [9.675, 9.399, 14.579], [0.012, 2.103, 7.819], [10.389, 6.812, 9.202], [4.516, 6.73, 7.265], [3.172, 1.799, 5.946], [5.078, 5.465, 5.2], [3.427, 1.845, 7.557], [1.979, 1.678, 11.036], [9.58, 4.318, 14.643], [3.462, 0.288, 5.389], [4.916, 3.97, 7.512], [4.38, 0.025, 13.979], [6.51, 1.072, 11.334], [9.313, 2.744, 8.688], [2.151, 5.454, 12.606], [0.502, 9.185, 8.127], [5.218, 1.02, 17.435], [4.392, 4.32, 22.041], [1.916, 2.565, 23.798], [4.725, 6.07, 23.852], [9.975, 2.563, 23.853], [1.916, 6.068, 23.799], [3.066, 7.707, 18.101], [9.561, 6.1, 18.455], [3.282, 9.567, 22.325], [7.165, 9.569, 23.797], [5.87, 7.816, 23.427], [0.618, 4.312, 23.428], [4.392, 0.818, 22.041], [1.864, 7.818, 21.84], [0.617, 7.814, 23.427], [2.948, 9.682, 16.525], [8.134, 8.222, 18.099], [0.621, 0.813, 23.428], [8.533, 9.566, 22.325], [0.441, 2.582, 20.007], [8.58, 6.232, 16.629], [9.645, 0.815, 22.04], [4.068, 9.755, 18.114], [7.115, 7.814, 21.84], [2.791, 4.389, 18.116], [1.916, 9.565, 23.798], [0.497, 9.588, 20.085], [7.166, 6.069, 23.8], [5.481, 5.034, 13.628], [3.03, 9.54, 20.042], [6.738, 4.193, 19.752], [2.982, 0.978, 18.372], [8.081, 4.242, 18.289], [1.681, 7.828, 19.721], [1.541, 4.337, 19.742], [3.281, 6.07, 22.326], [5.867, 0.816, 23.428], [4.724, 9.566, 23.852], [7.162, 2.565, 23.797], [1.997, 8.044, 16.037], [9.594, 9.653, 18.65], [9.975, 6.064, 23.85], [1.865, 4.317, 21.842], [5.702, 6.044, 20.044], [8.532, 2.563, 22.326], [8.532, 6.064, 22.325], [4.722, 2.57, 23.853], [8.26, 9.526, 20.241], [3.019, 2.716, 20.104], [0.246, 8.705, 15.542], [9.642, 4.312, 22.041], [8.194, 2.545, 20.206], [3.282, 2.569, 22.325], [7.114, 0.816, 21.841], [5.858, 7.219, 17.877], [5.867, 4.318, 23.429], [9.45, 2.533, 18.531], [7.112, 4.318, 21.842], [8.287, 6.205, 20.06], [1.865, 0.819, 21.84], [9.643, 7.815, 22.038], [6.837, 7.754, 19.704], [5.793, 9.327, 16.419], [3.034, 6.078, 20.156], [6.865, 0.714, 19.733], [0.527, 6.124, 19.98], [4.393, 7.818, 22.039], [9.975, 9.564, 23.852], [1.579, 0.873, 19.777], [8.197, 0.748, 18.289], [4.292, 6.002, 18.487], [1.288, 2.883, 15.753], [8.263, 4.431, 16.241], [1.59, 5.994, 16.344], [3.81, 2.956, 16.406], [4.154, 2.598, 18.22], [5.276, 4.237, 18.333], [6.638, 6.372, 13.097], [6.445, 1.471, 14.413], [5.743, 9.527, 19.472], [9.079, 2.716, 16.451], [10.261, 2.368, 14.914], [9.811, 8.909, 13.039], [6.289, 6.789, 15.132], [2.804, 8.277, 14.256], [4.248, 5.575, 16.166], [5.669, 2.328, 19.693], [5.515, 1.383, 12.848], [0.195, 0.822, 18.205], [9.811, 0.514, 14.851], [2.534, 4.462, 15.913], [7.117, 7.957, 16.392], [2.635, 4.898, 14.095], [0.059, 4.34, 18.244], [5.478, 0.503, 15.562], [6.53, 4.202, 15.902]]}, "structure_after_r2SCAN": {"cell_angstrom": [10.5, 10.5, 29.0], "elements": "Si Si O O O O Si Si O Si Si Si O O Si O O O O O Si Si Si O Si Si O O Si Si O Si O O O O O Si Si O O O O O O O O O O O Si O Si O O O Si O O O Si O O O O O O O O Si Si O O O O O O O O Hf Hf O Hf Hf O O Hf O O Hf Hf O O O Hf O O O O O O O Hf O O Hf Hf Hf Hf O O Hf Hf O O O Hf Hf O O O O O O Hf O O Hf Hf O O O O Hf O O Hf O O O Hf O Hf O Ga O O Nb O Ga O O O Nb O O O O O Ga O O Nb Nb O O Ga O", "tags": "010100010111011111010101011000001110111100011011101101011010000110011010122222112222222112211212121211111112222112212221112122121212211111221111111111111111111111111111", "positions_angstrom": [[0.085, 1.847, 6.218], [0.994, 8.032, 9.177], [5.733, 1.923, 8.88], [1.949, 10.684, 13.024], [9.48, 2.924, 5.587], [9.494, 8.159, 6.158], [8.336, 3.964, 6.214], [10.149, 9.306, 11.371], [6.788, 7.422, 5.928], [3.132, 3.051, 11.194], [6.901, 1.998, 10.028], [3.309, 9.795, 13.263], [6.843, 3.628, 5.639], [3.276, 6.741, 11.815], [4.393, 7.855, 11.312], [4.205, 2.684, 12.31], [5.876, 7.681, 11.91], [8.92, 8.576, 10.55], [8.656, 5.58, 6.109], [8.626, 6.635, 13.251], [0.212, 9.227, 6.509], [1.116, 1.186, 12.03], [4.4, 2.756, 8.485], [0.529, 2.41, 12.968], [8.275, 7.118, 6.59], [8.865, 7.212, 9.617], [0.997, 8.668, 10.687], [4.267, 8.167, 5.147], [3.259, 9.254, 5.897], [3.869, 7.798, 8.265], [1.657, 8.867, 5.786], [5.261, 3.991, 5.9], [9.103, 4.332, 12.203], [9.774, 3.78, 9.836], [0.71, 6.069, 12.736], [4.216, 2.88, 5.275], [3.82, 9.292, 11.809], [5.844, 5.501, 15.036], [9.738, 5.479, 13.146], [2.242, 4.345, 11.564], [1.594, 2.156, 5.669], [10.28, 0.24, 6.022], [2.362, 7.375, 8.693], [4.61, 7.894, 9.697], [10.383, 0.42, 11.292], [8.092, 7.309, 8.21], [8.34, 1.592, 9.34], [3.731, 3.423, 9.751], [7.175, 3.568, 10.516], [3.715, 9.208, 7.467], [8.545, 4.399, 10.703], [8.206, 5.979, 10.445], [5.203, 6.975, 5.826], [0.569, 8.174, 17.994], [8.313, 3.641, 7.794], [8.419, 9.249, 15.118], [9.883, 9.662, 14.491], [0.012, 2.103, 7.819], [10.398, 6.835, 9.241], [4.516, 6.73, 7.265], [3.172, 1.799, 5.946], [5.078, 5.465, 5.2], [3.427, 1.845, 7.557], [2.094, 1.82, 10.937], [9.846, 4.588, 14.541], [3.462, 0.288, 5.389], [4.916, 3.97, 7.512], [4.513, 0.23, 13.889], [6.513, 1.13, 11.316], [9.313, 2.744, 8.688], [2.289, 5.648, 12.477], [0.502, 9.185, 8.127], [5.52, 1.278, 17.316], [4.718, 4.614, 21.864], [2.241, 2.858, 23.621], [5.05, 6.363, 23.675], [10.3, 2.856, 23.676], [2.241, 6.361, 23.622], [3.38, 7.959, 17.949], [9.876, 6.377, 18.276], [3.607, 9.86, 22.148], [7.49, 9.862, 23.62], [6.195, 8.109, 23.25], [0.944, 4.606, 23.251], [4.718, 1.111, 21.864], [2.19, 8.111, 21.663], [0.943, 8.107, 23.25], [3.146, 9.957, 16.43], [8.441, 8.492, 17.941], [0.946, 1.106, 23.251], [8.858, 9.859, 22.148], [0.759, 2.863, 19.839], [8.844, 6.521, 16.465], [9.97, 1.108, 21.863], [4.355, 10.025, 17.948], [7.44, 8.107, 21.663], [3.108, 4.648, 17.963], [2.241, 9.858, 23.621], [0.801, 9.855, 19.892], [7.492, 6.362, 23.623], [5.731, 5.267, 13.451], [3.336, 9.817, 19.885], [7.055, 4.476, 19.578], [3.286, 1.265, 18.232], [8.392, 4.547, 18.118], [1.998, 8.101, 19.553], [1.85, 4.616, 19.571], [3.606, 6.363, 22.149], [6.193, 1.109, 23.251], [5.049, 9.859, 23.675], [7.488, 2.858, 23.62], [2.192, 8.301, 15.974], [9.903, 9.925, 18.453], [10.301, 6.357, 23.673], [2.19, 4.61, 21.665], [6.014, 6.321, 19.888], [8.857, 2.856, 22.149], [8.857, 6.358, 22.148], [5.047, 2.863, 23.676], [8.585, 9.82, 20.065], [3.348, 3.015, 19.942], [0.441, 8.959, 15.458], [9.968, 4.605, 21.864], [8.512, 2.833, 20.029], [3.607, 2.862, 22.148], [7.44, 1.109, 21.664], [6.169, 7.466, 17.73], [6.192, 4.611, 23.252], [9.761, 2.808, 18.363], [7.438, 4.611, 21.665], [8.615, 6.495, 19.89], [2.19, 1.112, 21.663], [9.968, 8.108, 21.861], [7.15, 8.032, 19.543], [5.996, 9.55, 16.306], [3.347, 6.349, 19.993], [7.175, 0.978, 19.551], [0.835, 6.409, 19.8], [4.719, 8.111, 21.862], [10.3, 9.857, 23.675], [1.873, 1.144, 19.605], [8.503, 1.02, 18.114], [4.599, 6.258, 18.323], [1.562, 3.121, 15.606], [8.545, 4.706, 16.083], [1.878, 6.224, 16.225], [4.103, 3.2, 16.263], [4.474, 2.868, 18.078], [5.602, 4.51, 18.165], [6.862, 6.602, 12.872], [6.572, 1.738, 14.3], [6.053, 9.792, 19.32], [9.338, 2.974, 16.31], [10.516, 2.615, 14.778], [9.953, 9.111, 12.977], [6.545, 7.036, 14.978], [2.966, 8.5, 14.186], [4.527, 5.801, 15.988], [5.993, 2.605, 19.529], [5.559, 1.58, 12.79], [0.499, 1.104, 18.036], [10.058, 0.766, 14.773], [2.811, 4.693, 15.761], [7.37, 8.179, 16.245], [2.822, 5.105, 13.948], [0.37, 4.616, 18.075], [5.692, 0.701, 15.435], [6.828, 4.462, 15.714]]}, "run_times": ["melt and quench of 2 cells with the learned potential PET-MAD, 64 runs (168 atoms): 3,096 to 5,842 s each on 4 vCPUs (AMD EPYC, Intel Xeon).", "r²SCAN relaxation, 127 runs (168 atoms): 116 to 860 s each on 16 vCPUs (AMD EPYC, Intel Xeon).", "HSE06 single point, 4 runs (168 atoms): 423 to 811 s each on 16 vCPUs (AMD EPYC, Intel Xeon)."]}